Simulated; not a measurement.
{"subject": "Diffusion of one Sn adatom at an A step (with a square microfacet) of Ru(0001)", "series": ["Adatoms at an A step (with a square microfacet) of Ru(0001), in which the adatom changes", "Sn adatoms at an A step (with a square microfacet) of metals' close-packed faces, in which the substrate's metal changes"], "substrate": "The cell has Ru₁₀₈ and one adatom, in 8.07 × 19.12 Å at 90°, and is 24.5 Å high. It was cut from the hcp crystal (a = 2.691 Å in PBEsol, and r²SCAN+rVV10's c/a of 1.577), with close-packed rows along x, and its lowest 54 atoms are held. The slab is the vicinal (1 0 -1 8) face, whose straight steps have no kinks and lie only four or five rows apart. The clean slab was relaxed in each semilocal method, also from one random shake, which found nothing lower by over 0.02 eV. No other reconstruction was tried, whatever the real face does.", "method": {"PBEsol": "Plane-wave PAW in the DFT code, with a cutoff of 420 eV (the middle of a smooth one), 4 × 2 k-points shifted off Γ, Gaussian smearing of 0.15 eV extrapolated to zero, and a dipole correction. Sites and saddles were run without spin, unless a test of each found a lower magnetic state. Each site and saddle is converged to 0.03 eV/Å on DFT's own forces, and each saddle's DFT curvature along its path is negative or nearly zero, unless a doubt says otherwise. Forces had an SCF tolerance of 1e-6 eV an atom, which is looser than the default. Each energy had the default, and the program's search for lower electronic states. In a magnetic slab that search keeps the order of the slab's moments.", "r²SCAN+rVV10": "Converged in the same way at its own lattice constant (+0.2%), with a cutoff of 450 eV. Its points began at PBEsol's, and it had no search of its own for other sites or paths.", "RPBE": "Converged in the same way at its own lattice constant (+1.6%), with a cutoff of 420 eV. Its points began at PBEsol's, and it had no search of its own for other sites or paths.", "search": "The learned potential PET-MAD-S v1.6.0, corrected to this case's 37 PBEsol points, proposed the structures. From 18 unlike places it found 7 sites and traced 4 paths between sites, and 2 exchanges with one surface atom, of which DFT followed the lowest if it came within about 0.6 eV of the hops. Every energy here is DFT's, but which sites a saddle joins, and the stability of each point in other directions, rest on that corrected potential.", "left_out": "The energies have no zero-point or thermal part, and no spin–orbit coupling. The cell is neutral, and the surface has no defects but those named."}, "known_errors": ["Against 5 measured barriers along steps, r²SCAN+rVV10's median error is 35% (0.27 eV), and against 10 measured Ehrlich–Schwoebel barriers it is 0.15 eV (120% of their mean size), with 0.68 eV the worst. PBEsol's are 39% and 136%, and RPBE's 30% and 98%. Always guessing the median measured value would err by 18% and 0.05 eV (44%), so both miss our marks. It was noticed afterwards that one measured descent probably counts from a trap at the step's brink. Counted so, r²SCAN+rVV10's median error falls to 0.10 eV (85%), which still misses. Real steps have kinks, at which descent can be easier. On flat faces, mostly of metals, r²SCAN+rVV10's barriers have a median error of 26% against 87 measurements, which misses our mark of 20%.", "Against 26 measured adsorption energies of metal atoms, nearly all on metals, r²SCAN+rVV10's median error is 26% (0.53 eV; always guessing the measured median gives 15%), and it binds too strongly in 21. That misses our mark of 10%.", "A harder search from other starts, begun on another potential, was made for 7 random cases of this sort (1 slower one had not ended, and may do worse). It changed none of 27 barriers by over 0.03 eV, and 1 more had a value in only one of the searches. Rearranged structures are only met by chance, and it met one over 0.1 eV below the usual search's lowest in none of those cases.", "In 4 random cases at steps, one more layer with a finer k-mesh and more vacuum changed barriers by a mean of 0.02 eV (4% of their mean size) and at most 0.05 eV, and adsorption energies by a mean of 0.01 eV (1% or less of their mean size) and at most 0.01 eV. It changed one case's Ehrlich–Schwoebel barriers by more, from +0.09 to -0.06 eV by a hop, and from -0.07 to -0.16 by exchange. Wider terraces weren't tried. "], "meanings": "An adsorption energy is from the clean slab and the free atom, and is negative where the atom binds. The terrace's hop runs along the step, between the first and second rows behind the edge's own. A barrier for descending counts from the lowest site at the brink, or from the terrace's if the brink has none. An Ehrlich–Schwoebel barrier is the descent's saddle less that of the terrace's hop. In an exchange the adatom takes the place of an atom of the edge, and pushes it out to the step's foot. Exchange on the terrace and along the foot isn't covered, though on some (100) faces it is the terrace's easier move.", "doubts": ["Some of these results are doubtful; see the notes after them."], "energies_eV": {"barrier for hopping on the terrace": {"PBEsol": 0.138, "r²SCAN+rVV10": 0.142, "RPBE": 0.118}, "barrier for hopping along the step's foot": {"PBEsol": 0.512, "r²SCAN+rVV10": 0.526, "RPBE": 0.443}, "barrier for descending by a hop": {"PBEsol": 0.326, "r²SCAN+rVV10": 0.324, "RPBE": 0.25}, "Ehrlich–Schwoebel barrier, by a hop": {"PBEsol": 0.419, "r²SCAN+rVV10": 0.435, "RPBE": 0.332}, "barrier for descending by exchange": {"PBEsol": 0.823, "r²SCAN+rVV10": 0.739, "RPBE": 0.757}, "Ehrlich–Schwoebel barrier, by exchange": {"PBEsol": 0.916, "r²SCAN+rVV10": 0.85, "RPBE": 0.838}, "energy at the step's foot, from the terrace": {"PBEsol": -1.091, "r²SCAN+rVV10": -1.089, "RPBE": -0.893}, "adsorption energy at the step's foot": {"PBEsol": -5.875, "r²SCAN+rVV10": -5.795, "RPBE": -4.766}}, "agreement_between_methods": ["The barrier for hopping along the step's foot spans 0.083 eV among these 3 methods, or 17% of their mean size.", "The adsorption energy at the step's foot spans 1.109 eV among these 3 methods, or 20% of their mean size.", "Of descent by a hop and descent by exchange, descent by a hop is lower in PBEsol, r²SCAN+rVV10 and RPBE.", "They agree on the sign of each energy that more than one of them gives."], "rates_per_second": {"about": "At 25, 100, 250 and 400 °C, for crossing one copy of that saddle from the site that its barrier counts from, by transition-state theory with no tunnelling or recrossing. Every method takes PBEsol's prefactors, which treat the adatom alone, on a held slab, as a quantum harmonic oscillator. The prefactors haven't been checked against measurements, and an error of 0.1 eV in a barrier changes a rate 49-fold at 25 °C and 5.6-fold at 400 °C.", "hopping on the terrace": {"prefactor": "1.5e12, 1.5e12, 1.5e12, 1.5e12 (from vibrations of 1.9, 1.9 and 4.4 THz at the site, and 2.3 and 4.5 THz across the saddle)", "note": "The barrier is under 3 kT from 250 °C in RPBE, and from 400 °C in PBEsol and r²SCAN+rVV10. The motion is then no longer by separate hops, and the rate is only a scale.", "PBEsol": "6.9e9, 2.0e10, 6.9e10, 1.4e11", "r²SCAN+rVV10": "5.9e9, 1.8e10, 6.3e10, 1.3e11", "RPBE": "1.5e10, 3.8e10, 1.1e11, 1.9e11", "fastest_over_slowest": "2.5, 2.1, 1.7, 1.5"}, "hopping along the step's foot": {"prefactor": "2.9e12, 2.9e12, 2.8e12, 2.8e12 (from vibrations of 2.3, 3.4 and 4.0 THz at the site, and 2.6 and 4.3 THz across the saddle)", "PBEsol": "6.3e3, 3.5e5, 3.3e7, 4.2e8", "r²SCAN+rVV10": "3.7e3, 2.2e5, 2.4e7, 3.3e8", "RPBE": "9.3e4, 3.0e6, 1.5e8, 1.4e9", "fastest_over_slowest": "25, 13, 6.3, 4.2"}, "descending by a hop": {"prefactor": "1.1e12, 1.1e12, 1.1e12, 1.1e12 (from vibrations of 1.3, 2.0 and 4.5 THz at the site, and 2.4 and 4.7 THz across the saddle)", "PBEsol": "3.4e6, 4.3e7, 7.9e8, 4.0e9", "r²SCAN+rVV10": "3.6e6, 4.6e7, 8.3e8, 4.1e9", "RPBE": "6.5e7, 4.6e8, 4.3e9, 1.5e10", "fastest_over_slowest": "19, 11, 5.4, 3.7"}, "descending by exchange": {"prefactor": "1.5e12, 1.5e12, 1.5e12, 1.5e12 (assumed to be that for hopping on the terrace, so these rates may be tenfold off or more)", "PBEsol": "1.8e-2, 1.1e1, 1.7e4, 1.0e6", "r²SCAN+rVV10": "4.8e-1, 1.5e2, 1.1e5, 4.3e6", "RPBE": "2.4e-1, 8.8e1, 7.5e4, 3.2e6", "fastest_over_slowest": "26, 14, 6.4, 4.3"}}, "sites_and_saddles_in_PBEsol": {"terrace site": {"nearest_neighbours_A": "3 Ru at 2.69", "distance_beyond_the_edge's_row_A": -2.98, "height_over_the_edge's_row_A": 2.19, "most_displaced_atom_of_the_slab": "Ru, by 0.07 Å", "adatom's_Bader_charge_e": 0.36, "adatom's_Hirshfeld_moment_muB": 0.0, "change_in_the_work_function_eV": -0.12, "atoms_around_the_adatom_A": "Sn 0.00 0.00 0.00; Ru 0.00 -1.14 -2.44; Ru 1.40 1.27 -1.92; Ru -1.40 1.27 -1.92; Ru 0.00 3.43 -1.48; Ru 2.69 -1.06 -2.44; Ru -2.69 -1.06 -2.44"}, "saddle on the terrace": {"energy_over_the_terrace_site_eV": 0.138, "nearest_neighbours_A": "1 Ru at 2.63, 1 Ru at 2.64, 1 Ru at 3.07", "distance_beyond_the_edge's_row_A": -3.46, "height_over_the_edge's_row_A": 2.26, "most_displaced_atom_of_the_slab": "Ru, by 0.06 Å", "adatom's_Bader_charge_e": 0.38, "adatom's_Hirshfeld_moment_muB": 0.0, "change_in_the_work_function_eV": -0.12, "adatom's_rough_share_of_the_motion_along_the_path": 0.99, "atoms_around_the_adatom_A": "Sn 0.00 0.00 0.00; Ru -0.85 -0.62 -2.41; Ru 0.56 1.76 -1.89; Ru 1.85 -0.57 -2.38; Ru -2.16 1.73 -1.88; Ru 0.52 -2.84 -2.91; Ru 3.22 1.74 -1.90"}, "site at the brink": {"energy_over_the_terrace_site_eV": 0.231, "nearest_neighbours_A": "1 Ru at 2.63, 2 Ru at 2.73", "distance_beyond_the_edge's_row_A": -0.79, "height_over_the_edge's_row_A": 2.2, "most_displaced_atom_of_the_slab": "Ru, by 0.07 Å", "adatom's_Bader_charge_e": 0.32, "adatom's_Hirshfeld_moment_muB": 0.0, "change_in_the_work_function_eV": -0.06, "atoms_around_the_adatom_A": "Sn 0.00 0.00 0.00; Ru 0.01 -0.96 -2.45; Ru -1.36 1.32 -1.96; Ru 1.38 1.32 -1.96; Ru -2.68 -0.89 -2.43; Ru 2.70 -0.89 -2.43"}, "saddle of the descent by a hop": {"energy_over_the_terrace_site_eV": 0.557, "nearest_neighbours_A": "2 Ru at 2.59", "distance_beyond_the_edge's_row_A": 0.71, "height_over_the_edge's_row_A": 2.12, "most_displaced_atom_of_the_slab": "Ru, by 0.04 Å", "adatom's_Bader_charge_e": 0.35, "adatom's_Hirshfeld_moment_muB": 0.0, "change_in_the_work_function_eV": -0.1, "adatom's_rough_share_of_the_motion_along_the_path": 0.99, "atoms_around_the_adatom_A": "Sn 0.00 0.00 0.00; Ru 1.36 -0.23 -2.19; Ru -1.36 -0.23 -2.19; Ru 0.00 -2.36 -2.69; Ru 0.00 -0.41 -4.35; Ru 1.34 1.89 -3.81; Ru -1.35 1.89 -3.81; Ru 2.69 -2.38 -2.69; Ru -2.69 -2.38 -2.69"}, "saddle of the descent by exchange": {"energy_over_the_terrace_site_eV": 1.054, "nearest_neighbours_A": "1 Ru at 2.57, 1 Ru at 2.59, 1 Ru at 2.81, 1 Ru at 2.86", "distance_beyond_the_edge's_row_A": -0.56, "height_over_the_edge's_row_A": 1.61, "most_displaced_atom_of_the_slab": "Ru, by 1.33 Å, with its neighbours 1 Ru at 2.36, 1 Ru at 2.37, 1 Sn at 2.57, 1 Ru at 2.70 Å", "adatom's_Bader_charge_e": 0.27, "adatom's_Hirshfeld_moment_muB": 0.0, "change_in_the_work_function_eV": -0.07, "adatom's_rough_share_of_the_motion_along_the_path": 0.29, "atoms_around_the_adatom_A": "Sn 0.00 0.00 0.00; Ru -1.20 1.95 -1.15; Ru 0.96 -1.43 -1.93; Ru 2.25 0.94 -1.40; Ru -1.77 -1.27 -1.85; Ru -3.29 0.89 -1.40; Ru 0.88 0.72 -3.55; Ru -1.77 0.73 -3.49"}, "site at the step's foot": {"energy_over_the_terrace_site_eV": -1.091, "nearest_neighbours_A": "1 Ru at 2.75, 2 Ru at 2.76, 2 Ru at 2.79", "distance_beyond_the_edge's_row_A": 2.42, "height_over_the_edge's_row_A": 0.21, "most_displaced_atom_of_the_slab": "Ru, by 0.07 Å", "adatom's_Bader_charge_e": 0.33, "adatom's_Hirshfeld_moment_muB": 0.0, "change_in_the_work_function_eV": -0.01, "atoms_around_the_adatom_A": "Sn 0.00 0.00 0.00; Ru 0.00 2.05 -1.83; Ru -1.39 -0.23 -2.37; Ru 1.39 -0.23 -2.37; Ru -1.35 -2.33 -0.71; Ru 1.35 -2.33 -0.71; Ru 0.00 -2.52 -2.85; Ru -2.70 2.03 -1.89; Ru 2.70 2.03 -1.89"}, "saddle along the step's foot": {"energy_over_the_terrace_site_eV": -0.579, "nearest_neighbours_A": "1 Ru at 2.62, 1 Ru at 2.76, 2 Ru at 2.91", "distance_beyond_the_edge's_row_A": 2.78, "height_over_the_edge's_row_A": 0.25, "most_displaced_atom_of_the_slab": "Ru, by 0.12 Å", "adatom's_Bader_charge_e": 0.35, "adatom's_Hirshfeld_moment_muB": 0.0, "change_in_the_work_function_eV": -0.02, "adatom's_rough_share_of_the_motion_along_the_path": 0.98, "atoms_around_the_adatom_A": "Sn 0.00 0.00 0.00; Ru 0.00 -0.58 -2.55; Ru 0.00 -2.64 -0.83; Ru 1.34 1.68 -1.96; Ru -1.34 1.68 -1.96; Ru 2.69 -0.54 -2.44; Ru -2.69 -0.54 -2.44; Ru 2.69 -2.65 -0.84; Ru -2.69 -2.65 -0.84"}}, "clean_surface": {"work_function_eV": {"PBEsol": 4.84, "r²SCAN+rVV10": 4.81, "RPBE": 4.54}, "largest_Hirshfeld_moment_of_an_atom_muB": {"PBEsol": 0.0, "r²SCAN+rVV10": 1.0, "RPBE": 0.0}}, "free_atom": {"moment_muB": {"PBEsol": 2.0, "r²SCAN+rVV10": 2.0, "RPBE": 2.0}, "has_fractional_occupations_in": ["PBEsol"]}, "notes_on_the_results": {"doubts": ["For the saddle of the descent by exchange, the program warned in r²SCAN+rVV10 that it couldn't confirm the electronic state as the lowest.", "The clean slab is magnetic in r²SCAN+rVV10 (up to 1.00 μB on an atom), but not in PBEsol and RPBE. That magnetism may be an error of the functional, which its values then carry."]}, "run_times": ["r²SCAN+rVV10 relaxation of a bulk metal in the DFT code (2 atoms): 12 s on 8 vCPUs (AMD EPYC).", "r²SCAN+rVV10 relaxation of a clean slab (108 atoms): 6,406 s on 16 vCPUs (AMD EPYC).", "PBEsol relaxation of a bulk metal in the DFT code (2 atoms): 8 s on 8 vCPUs (AMD EPYC).", "PBEsol relaxation of a clean slab, 2 runs (108 atoms): 129 to 625 s each on 16 vCPUs (AMD EPYC).", "search for sites and paths on the learned potential PET-MAD-S v1.6.0 (109 atoms): 348 s on 8 vCPUs (AMD EPYC).", "PBEsol single points that steer the search in the DFT code, 3 runs (109 atoms): 349 to 1,179 s each on 16 vCPUs (Intel Xeon).", "search for sites and paths on the learned potential PET-MAD-S v1.6.0, corrected to the DFT points so far, 3 runs (109 atoms): 210 to 506 s each on 8 vCPUs (AMD EPYC, Intel Xeon).", "PBEsol points that settle a minimum, and its search for lower states, in the DFT code, 4 runs (109 atoms): 675 to 726 s each on 16 vCPUs (AMD EPYC, Intel Xeon).", "PBEsol points that settle a saddle, and its search for lower states, in the DFT code, 4 runs (109 atoms): 582 to 1,728 s each on 16 vCPUs (AMD EPYC, Intel Xeon).", "PBEsol single point of a clean slab, with the search for lower states, in the DFT code (108 atoms): 435 s on 16 vCPUs (AMD EPYC).", "PBEsol states of a free atom in the DFT code (1 atoms): 70 s on 8 vCPUs (AMD EPYC).", "PBEsol single points for the adatom's vibrations in the DFT code, 6 runs (109 atoms): 343 to 670 s each on 16 vCPUs (AMD EPYC, AMD EPYC 9755, Intel Xeon, Intel Xeon 6975P-C).", "r²SCAN+rVV10 single point of a clean slab, with the search for lower states, in the DFT code (108 atoms): 4,851 s on 16 vCPUs (AMD EPYC).", "r²SCAN+rVV10 states of a free atom in the DFT code (1 atoms): 148 s on 8 vCPUs (AMD EPYC).", "r²SCAN+rVV10 points that settle a saddle, and its search for lower states, in the DFT code, 4 runs (109 atoms): 4,196 to 10,080 s each on 32 vCPUs (AMD EPYC, Intel Xeon).", "r²SCAN+rVV10 points that settle a minimum, and its search for lower states, in the DFT code, 3 runs (109 atoms): 4,842 to 7,326 s each on 32 vCPUs (Intel Xeon).", "RPBE relaxation of a bulk metal in the DFT code (2 atoms): 8 s on 8 vCPUs (AMD EPYC).", "RPBE relaxation of a clean slab, 2 runs (108 atoms): 229 to 538 s each on 16 vCPUs (AMD EPYC).", "RPBE single point of a clean slab, with the search for lower states, in the DFT code (108 atoms): 675 s on 16 vCPUs (AMD EPYC).", "RPBE states of a free atom in the DFT code (1 atoms): 39 s on 8 vCPUs (AMD EPYC).", "RPBE points that settle a saddle, and its search for lower states, in the DFT code, 4 runs (109 atoms): 735 to 1,397 s each on 16 vCPUs (AMD EPYC, Intel Xeon).", "RPBE points that settle a minimum, and its search for lower states, in the DFT code, 3 runs (109 atoms): 617 to 2,170 s each on 16 vCPUs (AMD EPYC, Intel Xeon)."]}